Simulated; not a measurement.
{"formula": "KYSiS4", "space_group": "P2_1", "property": "lattice thermal conductivity", "of": {"temperature_K": 300}, "method": {"name": "the phonons' Boltzmann equation with three-phonon, four-phonon and isotope scattering, and wave-like tunnelling between branches, on forces from r²SCAN", "program": "The DFT code, phono3py 4.13 and FourPhonon 1.3, with our own scripts for the force constants", "known_error": "In our test of r²SCAN near 300 K on 44 crystals that are bonded in three dimensions, it lay typically 13% above single crystals' measured values and 50% above polycrystals', and one in ten was off by a factor of 2."}, "notes": ["The crystal is taken as perfectly ordered, and any mixing of its elements on one kind of site, as in a solid solution, would usually lower the conductivity, and greatly if their masses differ widely.", "The conductivity is a mean over directions, for the perfect lattice as it is at 0 K, whether or not that survives to this temperature.", "The force constants were fitted to the forces in 142 randomly displaced supercells, with Born charges found by perturbation theory with r²SCAN.", "The strongest bonds set the cubic forces' share, which says little of a loosely held atom.", "The carriers' medians are weighted by the heat that each mode carries, and that of the free path needn't be the product of the other two. These medians follow whichever modes still carry the heat, so more scattering can raise them.", "The carriers' speed along a direction is only its part that way, and the figures that name no direction are of the mean.", "Branches are counted from the lowest at each wavevector.", "The phonons' mesh has 567 wavevectors, and a listed mode's share of the heat is that of all its equivalent wavevectors together. The modes nearest Γ also stand for the longer waves that the mesh misses, so their shares, and those of the lowest frequencies, depend on the mesh.", "Tunnelling between branches is in the conductivity, and is left out of the shares of the heat and of the medians.", "An element's sites are numbered in the order in which the structure lists them.", "Wavevectors q are in the reciprocal axes of the conventional cell.", "The remaining notes are on the crystal's structure and ground state.", "The gap in r²SCAN is typically 20 to 30% too narrow, by our tests."], "values": {"conductivity_W_per_m_K": 1.1, "conductivity_by_axis_W_per_m_K": {"a": 1.5, "b": 1.4, "c": 0.65}, "principal_conductivities_W_per_m_K": [0.53, 1.4, 1.5], "isotopically_pure_conductivity_W_per_m_K": 1.2, "conductivity_in_100_nm_grains_W_per_m_K": 0.94, "conductivity_by_axis_within_one_100_nm_grain_W_per_m_K": {"a": 1.2, "b": 1.2, "c": 0.52}, "frequency_below_which_heat_is_carried_in_100_nm_grains_cm-1": {"50%": 46, "90%": 182}, "percent_of_heat_by_the_lowest_three_branches_in_100_nm_grains": 74, "lattice_thermal_diffusivity_mm2_per_s": 0.78, "isochoric_heat_capacity_MJ_per_m3_K": 1.47, "heat_carriers": {"median_free_path_nm": 14, "median_speed_km_per_s": 2.4, "median_lifetime_ps": 5.0, "percent_of_heat_capacity_that_carries_half_the_heat": 0.86}, "heat_carriers_along_the_best_direction": {"median_speed_km_per_s": 2.0, "median_lifetime_ps": 5.0, "percent_of_heat_capacity_that_carries_half_the_heat": 0.45}, "heat_carriers_along_the_worst_direction": {"median_speed_km_per_s": 1.4, "median_lifetime_ps": 9.0, "percent_of_heat_capacity_that_carries_half_the_heat": 0.21}, "frequency_below_which_heat_is_carried_cm-1": {"50%": 39, "90%": 155}, "percent_of_heat_by_frequency_cm-1": {"0 to 50": 63, "50 to 100": 23, "100 to 150": 4, "150 to 200": 4, "200 to 250": 1, "250 to 300": 2, "over 300": 4}, "percent_of_heat_by_branch": {"1": 23, "2": 28, "3": 27, "4": 1, "5": 1, "6": 1, "7 to 42": 18}, "modes_that_carry_the_most_heat": [{"branch": 3, "at": "q = (1/9, 0, 0)", "equivalent_wavevectors": 2, "frequency_cm-1": 30, "speed_km_per_s": 5.1, "lifetime_ps": 25, "percent_of_heat": 5.1}, {"branch": 3, "at": "q = (0, 1/9, 0)", "equivalent_wavevectors": 2, "frequency_cm-1": 28, "speed_km_per_s": 4.8, "lifetime_ps": 16, "percent_of_heat": 2.7}, {"branch": 2, "at": "q = (1/9, 1/9, 0)", "equivalent_wavevectors": 4, "frequency_cm-1": 25, "speed_km_per_s": 3.0, "lifetime_ps": 21, "percent_of_heat": 2.6}, {"branch": 3, "at": "q = (1/9, 1/9, 0)", "equivalent_wavevectors": 4, "frequency_cm-1": 38, "speed_km_per_s": 4.5, "lifetime_ps": 9.4, "percent_of_heat": 2.5}, {"branch": 3, "at": "q = (0, 1/9, 1/7)", "equivalent_wavevectors": 4, "frequency_cm-1": 31, "speed_km_per_s": 4.0, "lifetime_ps": 8.1, "percent_of_heat": 1.7}, {"branch": 2, "at": "q = (0, 1/9, 0)", "equivalent_wavevectors": 2, "frequency_cm-1": 15, "speed_km_per_s": 2.6, "lifetime_ps": 33, "percent_of_heat": 1.7}, {"branch": 2, "at": "q = (1/9, 1/9, −1/7)", "equivalent_wavevectors": 4, "frequency_cm-1": 28, "speed_km_per_s": 3.1, "lifetime_ps": 12, "percent_of_heat": 1.5}, {"branch": 3, "at": "q = (1/9, 1/9, −1/7)", "equivalent_wavevectors": 4, "frequency_cm-1": 41, "speed_km_per_s": 4.5, "lifetime_ps": 5.5, "percent_of_heat": 1.5}], "heat_capacity_weighted_anharmonic_linewidth_percent_of_frequency": 2.8, "cubic_forces_at_classical_thermal_displacements_percent_of_harmonic": 17, "four_phonon_percent_of_heat_carrying_phonons_scattering": 11, "tunnelling_percent_of_conductivity": 13}, "structure": {"cell": {"a": 6.408, "b": 6.622, "c": 8.594, "beta": 107.49}, "sites": [["K", "2a", 0.232, 0, 0.4353], ["Y", "2a", 0.2702, 0.0217, 0.9499], ["Si", "2a", 0.2785, 0.4846, 0.1751], ["S", "2a", 0.0791, 0.4311, 0.9324], ["S", "2a", 0.0816, 0.4856, 0.3308], ["S", "2a", 0.4759, 0.7489, 0.2018], ["S", "2a", 0.4814, 0.7526, 0.7783]], "relaxed_in": "r²SCAN", "starting_structure": "a calculated one from the Materials Project"}, "ground_state": {"method": "r²SCAN", "program": "dft", "energy_above_hull_meV_per_atom": 0, "magnetic_order": "none"}, "notes_on_the_results": {"notes": ["The direction of the lowest principal value lies 3° from the normal to a and b.", "The conductivity would be 12% higher without four-phonon scattering, and unchanged in the relaxation-time approximation.", "Our own correction for the longest sound waves, which phono3py's mesh samples poorly, gives 12% of the conductivity.", "The grains' walls are taken to scatter every phonon. The conductivity in grains includes 0.15 W/(m K) of tunnelling, which was calculated again with the walls' scattering added to the modes' widths. The values by axis within one grain include tunnelling.", "Tunnelling isn't calculated again for the mean values without four-phonon scattering and with one isotope of each element, but is held at 0.15 W/(m K).", "By the fitted force constants, the lowest optical mode at Γ is 71 cm⁻¹, with 87% of its kinetic energy on K; and the lowest mode of the waves that double the cell, at q = (0, 0, 1/2), is 24 cm⁻¹, moving the atoms mostly along b, with 48% of its kinetic energy on S (13% on S1 and 12% on S3), 38% on Y and 11% on Si. Under 40 cm⁻¹ the fit can be off by tens of cm⁻¹, and can hide a weak instability. A mode can be low because its atoms are heavy, so these shares needn't show which atom is held most loosely.", "A separate calculation of its harmonic spectrum, by frozen waves, found no imaginary mode at its own wavevectors."]}, "run_times": {"this_property": ["Drawing of randomly displaced supercells: 2 s on 4 vCPUs (AMD EPYC).", "r²SCAN single point, 132 runs: from 6 s (56 atoms, 4 k-points) to 20 s (70 atoms, 2×2×2 k-mesh) on 16 vCPUs (AMD EPYC), summing to 24 min.", "r²SCAN single point, 14 runs (42 atoms, 6 k-points): 18 to 24 s each on 4 vCPUs (AMD EPYC), summing to 4.8 min.", "r²SCAN DFPT permittivity and Born charges with their ground state (14 atoms, 30 k-points, further k-points of its own for the field's response): 25 s on 16 vCPUs (AMD EPYC).", "phono3py and FourPhonon, phonon Boltzmann transport with three-phonon scattering and randomly sampled four-phonon processes, after a fit of force constants to given forces (14 atoms, 567 three-phonon q-points): 6.6 min on 16 vCPUs (AMD EPYC).", "Together these used 8.7 vCPU-hours."]}}